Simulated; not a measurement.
{"formula": "CaAcAgTe3", "space_group": "P2_1/m", "property": "point defect", "of": {"defect": "La on Ca's site"}, "method": {"name": "HSE06 supercell at one k-point, with the atoms held where r²SCAN+rVV10 left them after a search in PBEsol, and corrected for its size", "program": "VASP 6.6.1, with our DFT code for the band gap and the permittivities, and pydefect 0.10.1 for the correction", "known_error": "Twenty donors' levels were 0.13 eV from measured ones on average, but the eight deeper than 0.1 eV were 0.3 off and the worst 1.2."}, "notes": ["Charges from +1 to −1 were calculated, in a supercell of 48 atoms whose images lie 11.8 Å apart. There, at one mean-value k-point, away from Γ, VASP relaxed ten defect structures with PBEsol, and then, with r²SCAN+rVV10, the best at each charge that the defect held. A relaxation stops, often at its first step in the second functional, once it is predicted to gain under 4 meV more in the first or 8 meV in the second, and that gain is counted. One that runs out of steps may have up to 50 meV left. The size correction (after Kumagai and Oba) uses a static permittivity of 12.0 to 15.8 by axis.", "Only the nearest neighbours are listed, so longer bonds may be left out.", "A shallow level's depth isn't the hybrid's own, since the model takes its mass and permittivity from the study in r²SCAN.", "The remaining notes are on the crystal's structure and ground state.", "r²SCAN+rVV10 puts Cu's and Ag's filled d levels too high, so such a compound's gap is typically 0.6 to 1.1 eV too narrow, and can close.", "With spin–orbit coupling a gap in r²SCAN+rVV10 is usually too narrow, so it needn't be nearer the real one than the gap without."], "caution": "Some of these results are doubtful; see the notes after them.", "values": {"host_band_gap_eV": 1.48, "stable_charges": [1, 0], "transition_levels": [{"charges": "+1/0", "above_valence_band_eV": 1.45, "below_conduction_band_eV": 0.03, "kind": "shallow donor"}]}, "structure": {"cell": {"a": 9.079, "b": 4.47, "c": 9.881, "beta": 103.24}, "sites": [["Ag", "2e", 0.0786, 0.25, 0.0779], ["Ca", "2e", 0.6677, 0.25, 0.6609], ["Ac", "2e", 0.1873, 0.25, 0.7414], ["Te", "2e", 0.093, 0.25, 0.3696], ["Te", "2e", 0.5739, 0.25, 0.3353], ["Te", "2e", 0.7505, 0.25, 0.9899]], "relaxed_in": "r²SCAN+rVV10", "starting_structure": "a calculated one from the Alexandria database"}, "ground_state": {"method": "r²SCAN+rVV10", "program": "our DFT code", "energy_above_hull_meV_per_atom": 21, "magnetic_order": "none"}, "notes_on_the_results": {"notes": ["VASP then ran HSE06 on two of the defect's structures and on the perfect cell, with the atoms held. Those are the states that were stable in r²SCAN or might become so, with any other spin that lay lowest in PBEsol but that neither of the two could hold, and the hybrid hasn't tested any other charge. The valence-band top is the perfect cell's highest level, moved by r²SCAN's step from its k-point to the true top, and the gap of 1.5 eV is HSE06's by our DFT code. These values leave out spin–orbit coupling, which narrows the ground state's gap by 0.21 eV.", "As the Fermi level rises through the gap, the defect's charge goes from +1 to 0. (+1/0) is shallow: no deeper state of its electron was found, and a hydrogen-like model with a calculated band mass of 0.4 free-electron masses binds it by roughly 0.028 eV. No negative state was found to be stable in the gap.", "Counting from the valence-band top, the study from r²SCAN+rVV10's energies, in the same gap, has (+1/0) shallow, about 0.028 eV from the conduction-band bottom by a hydrogen-like model.", "At a charge of +1, it has 6 Te at 3.14 to 3.19 Å and 2 Ag at 3.74 Å, where Ca had 6 Te at 3.13 to 3.18 Å and 2 Ag at 3.77 Å.", "In HSE06 some of the charge is in a band at a charge of 0, so that state is left out.", "Where La has a partly filled d or f shell, its levels are less sure, since its structures and spins come from semilocal functionals, and a hybrid too can misplace such a shell. At a charge of −1 the extra electrons spread widely from each of the search's usual starting structures that settled in PBEsol, whose conduction band lies too low. So four distorted starting structures were relaxed again at a k-point where that band lies 0.47 eV higher. None gave a settled structure with those electrons localised in the gap. A DX centre isn't ruled out.", "These further numbers aren't settled. A state at a charge of 0 isn't counted, since some of the charge is in a band. If it is counted, then by HSE06's own states, at +1 and 0, (+1/0) lies 0.07 eV inside the conduction band. The energy of so spread an electron depends on the cell. At its one k-point, the perfect crystal's lowest empty level lies 0.44 eV above the conduction-band bottom, and the electron gains up to 0.08 eV by exchange with itself."]}, "run_times": {"this_property": ["Our DFT code, r²SCAN single point, 2 runs (12 atoms): 26 s (30 k-points) and 66 s (100 k-points) on 4 vCPUs (Intel Xeon).", "Our DFT code, r²SCAN single point with band energies (12 atoms, 30 k-points, bands at 68 k-points): 12 s on 16 vCPUs (AMD EPYC).", "Our DFT code, r²SCAN single point with band energies, 3 runs (12 atoms): from 30 s (30 k-points, bands at 20 k-points) to 34 s (48 k-points, bands at 4 k-points) on 4 vCPUs (Intel Xeon), summing to 98 s.", "Our DFT code, HSE06 single point with band energies (12 atoms, 30 k-points, bands at 3 k-points): 2.8 min on 32 vCPUs (Intel Xeon).", "Our DFT code, r²SCAN DFPT Γ-point phonons, permittivity and Born charges with their ground state (12 atoms, 72 k-points, 192-point k-mesh for the field's response in a reduced basis): 14 min on 16 vCPUs (AMD EPYC).", "pydefect, finite-size charge corrections, 10 runs: 2 to 3 s each on 4 vCPUs (Intel Xeon), summing to 21 s.", "Its runs, timed or not, include those on the perfect crystal, and the semilocal search for the defect's structures."]}}